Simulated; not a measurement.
{"formula": "Cr2Ni5Rh", "space_group": "Immm", "property": "magnetocrystalline anisotropy and orbital moments", "method": {"name": "r²SCAN with spin–orbit coupling, in the projected form, by second variation, summed by tetrahedra", "program": "dft", "known_error": "On 20 ferromagnetic metals in our tests, given their measured structures and orders, it had the measured easy direction for 16 and the anisotropy constant within a factor of two for 10, but another order can reverse its sign. r²SCAN has no unique form for spins that can tilt. On 60 random magnets with small cells, in the DFT code but with smearing, older PAW data and coarser k-meshes, the spin–orbit part in its multicollinear form, which we trust less, differed from the projected form's by a median of 21%, and had the other sign for 6. In the projected form, second variation came within 10% of self-consistent runs for 56 of the 58 of those that had both."}, "notes": ["The anisotropy is for 0 K, and includes the dipolar energy. We haven't tested the orbital moments against measurements.", "The remaining notes are on the crystal's structure and ground state.", "r²SCAN puts the magnetic metals Cr, Fe and Co too low in energy beside many of their compounds, so one that has been made can seem unstable, most of all where that element is among its competing phases.", "r²SCAN can give a metal moments that are too large, or that the real one lacks, and can choose the wrong order."], "caution": "Some of these results are doubtful; see the notes after them.", "structure": {"cell": {"a": 5.053, "b": 5.061, "c": 7.27}, "sites": [["Cr", "2a", 0, 0, 0], ["Cr", "2d", 0.5, 0, 0.5], ["Ni", "2b", 0, 0.5, 0.5], ["Ni", "8k", 0.25, 0.25, 0.25], ["Rh", "2c", 0.5, 0.5, 0]], "relaxed_in": "r²SCAN", "starting_structure": "a calculated one from the Alexandria database"}, "values": {"anisotropy_constant_MJ_per_m3": 0.12, "anisotropy_energy_meV_per_magnetic_atom": 0.0097, "easy_axis": "a", "hard_axis": "b", "direction_is_clear_of_the_k_point_error": false, "spin_magnetisation_T": 0.43, "orbital_moments_μB": {"spins along a": {"Cr1": -0.001, "Cr2": -0.005, "Ni1": 0.043, "Ni2": 0.036, "Rh": 0.049}, "spins along c": {"Cr1": 0.005, "Cr2": 0.002, "Ni1": 0.026, "Ni2": 0.038, "Rh": 0.053}}}, "ground_state": {"method": "r²SCAN", "program": "dft", "energy_above_hull_meV_per_atom": 63, "magnetic_order": "ferrimagnetic"}, "notes_on_the_results": {"notes": ["In the calculated order, spins are opposed in all of the Cr1–Cr2 pairs at 2.53 Å and in none of the Cr1–Ni2 pairs at 2.55 Å. An element's sites are numbered as they come in the structure. The real crystal's pattern can be another.", "Spin–orbit coupling is added to the collinear state by second variation. In r²SCAN the spin moments within atomic spheres are Cr1 2.83, Cr2 −2.71, Ni1 0.64, Ni2 0.59, Rh 0.58 μB. The magnetic atoms are taken to be those of Cr1, Cr2, Ni1 and Ni2.", "The easiest direction comes out as a. Spins along c cost 0.0097 meV per magnetic atom more, and along b, the hardest, 0.0184. The barrier between the first two is K = 0.117 MJ/m³, to within about 0.070 from the k-points and how they are summed. K is too near its error, so which direction is easier isn't settled.", "In meV per magnetic atom, the energy along c less that along a is made of +0.0173 from spin–orbit coupling in second variation with smearing, −0.0084 from removing the smearing and +0.0008 from the dipolar fields between the atoms (without a sample's shape). Half the change in each element's spin–orbit energy is Cr +0.0150, Ni −0.0110, Rh +0.0144. That splits what two elements cause together equally between them, and would add up to the first part if second order were exact.", "Orbital moments are means over a site's atoms, projected on orthogonalised (Löwdin) atomic orbitals, in second variation, and positive where parallel to the atom's spin.", "The anisotropy field 2|K|/M would be 0.68 T and the hardness 0.89, but no field, magnetic hardness or energy product is given as a value, since K's sign isn't settled.", "The dipolar part is summed over the spin density of the run without spin–orbit coupling. It leaves out each atom's field on itself, taking an atom to be all the points that lie nearest to it. With touching spheres as the atoms, it would be +0.0006 meV per magnetic atom, in place of +0.0008.", "In its projected form, r²SCAN sees the spin density only along the direction that is being tested, so a tilt of the spins away from that direction has no exchange field.", "The finest k-mesh has 3,456 points. The directions' energies are summed on it by tetrahedra, which have no smearing but converge more slowly with the k-mesh. The density, the spin and orbital moments and the elements' shares have a Gaussian smearing of 0.1 eV. The PAW data and the cutoff, of 528 eV, are the defaults of the DFT code."]}, "run_times": {"this_property": ["r²SCAN single point (8 atoms, 432 k-points, spin-polarised): 39 s on 4 vCPUs (Intel Xeon).", "NumPy and SciPy, dipolar sum over the spin density: 4 s on 4 vCPUs (Intel Xeon).", "r²SCAN single point with force-theorem magnetic anisotropy, continued from the converged state (8 atoms, 432 k-points, 3,456-point k-mesh for the non-self-consistent bands, spin-polarised): 5.0 min on 4 vCPUs (Intel Xeon).", "Together these used 23 vCPU-minutes."]}}